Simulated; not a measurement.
{"formula": "Hf2ZrN2", "space_group": "R-3m", "property": "plasma frequency and Fermi velocity", "method": {"name": "r²SCAN", "program": "The DFT code and BoltzTraP2 26.3.1", "known_error": "In our tests on 28 metals, its plasma frequencies missed the measured ones by 13% in the median and were mostly too high, most of all in the magnets Fe and FeSn, at 1.7 and 2.6 times the measured."}, "notes": ["BoltzTraP2 interpolated the bands from 776 irreducible k-points. The sums over the Fermi surface are at 300 K, without spin–orbit coupling. The plasma frequency is Drude's, unscreened. All electrons are taken to have one mean free path λ, which isn't calculated. Correlations that make electrons heavier are left out."], "structure": {"cell": {"a": 3.23, "c": 23.367}, "sites": [["Hf", "6c", 0, 0, 0.221], ["Zr", "3a", 0, 0, 0], ["N", "6c", 0, 0, 0.3903]], "relaxed_in": "r²SCAN", "starting_structure": "a calculated one, made by putting other elements into a structure from the Materials Project or the Crystallography Open Database and relaxing it with the learned potential PET-OMat"}, "values": {"plasma_frequency_eV": 3.41, "rms_fermi_velocity_1e5_m_per_s": 4.9, "resistivity_times_mean_free_path_1e-16_ohm_m2": 21.3, "lowest_plasma_frequency_eV": 3.0, "highest_plasma_frequency_eV": 4.11, "resistivity_times_mean_free_path_along_best_axis_1e-16_ohm_m2": 16.3, "resistivity_times_mean_free_path_along_worst_axis_1e-16_ohm_m2": 25.3}, "ground_state": {"method": "r²SCAN", "program": "dft", "energy_above_hull_meV_per_atom": 0, "magnetic_order": "none"}, "notes_on_the_results": {"notes": ["The plasma frequency is 3.00 eV in the ab plane and 4.11 along c, with a root mean square of 3.41.", "The resistivity times λ is 25.3 × 10⁻¹⁶ Ω m² in the ab plane and 16.3 along c, with a harmonic mean of 21.3."]}, "run_times": {"this_property": ["r²SCAN single point with band energies, 4 runs (5 atoms, 722 k-points): from 8 s (bands at 320 k-points) to 13 s (bands at 319 k-points) on 4 vCPUs, summing to 39 s.", "r²SCAN single point with band energies (5 atoms, 722 k-points, bands at 776 k-points): 11 s on 16 vCPUs (AMD EPYC).", "BoltzTraP2, band interpolation and Boltzmann transport, 3 runs (5 atoms, 3 bands): from 6 s (112 irreducible k-points) to 8 s (776 irreducible k-points) on 4 vCPUs (Intel Xeon), summing to 20 s.", "Together these used 6.9 vCPU-minutes."]}}